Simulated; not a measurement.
{"formula": "Mg2Ir3Zn", "space_group": "P6_3/mmc", "property": "altermagnetism and spin splitting", "method": {"name": "r²SCAN", "program": "dft", "known_error": "Its classing of a given order agreed with a second analysis for all 137 antiferromagnets in our tests, so it is as sure as the calculated order and structure."}, "notes": ["The values leave out spin–orbit coupling."], "caution": "The crystal's structure or ground state is in some doubt; see the notes after the results.", "structure": {"cell": {"a": 5.274, "c": 7.966}, "sites": [["Mg", "4f", "1/3", "2/3", 0.0684], ["Ir", "6h", 0.8281, 0.6562, 0.25], ["Zn", "2a", 0, 0, 0]], "relaxed_in": "r²SCAN", "starting_structure": "a calculated one from the Open Quantum Materials Database"}, "values": {"is_altermagnet": false, "largest_spin_moment_within_a_sphere_μB": 0.3}, "ground_state": {"method": "r²SCAN", "program": "dft", "energy_above_hull_meV_per_atom": 94, "magnetic_order": "antiferromagnetic", "kind_of_order_is_decided_in_this_method": false}, "notes_on_the_results": {"notes": ["In the calculated order, spins are parallel out to 2.72 Å, and opposed in half of the Ir–Ir pairs at 4.28 Å and in none at 4.57 Å. The real crystal's pattern can be another.", "It isn't an altermagnet, since a translation takes one spin's atoms to the other's, which makes the two spins' bands the same at every k-point. None of the orders that were searched is one.", "The remaining notes are on the crystal's structure and ground state.", "The magnetic order is undecided, since the lowest states are too close to rank with confidence. DFT often gives a metal weak moments that the real one lacks, so this one's may not be real.", "The moments vanish in a run with spin–orbit coupling, so the magnetic order that is given may exist only without it."]}}